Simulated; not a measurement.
{"formula": "CoNiPd", "space_group": "C2/m", "property": "orbital make-up of the electronic states", "method": {"name": "r²SCAN, with Löwdin's projections of the states", "program": "our DFT code", "known_error": "In our tests on 61 crystals, our DFT code and VASP agreed within 0.05 eV on a centre and 1 point on a share nine times in ten, but another choice of orbitals often changes a share by 10 to 60% of itself, and typically moves a centre by 0.1 eV, or by 0.3 for an early metal's d and 0.7 for a metal's p."}, "notes": ["Our DFT code projects the states on free atoms' orbitals, made orthogonal by Löwdin's method, and our own script averages over energy, so counts and shares are approximate.", "A shell's centre is the mean energy of the middle 80% of its filled states, over all its element's atoms, and its marks are the means around their 10% and 90% points. Its count includes its share of the bonds, so a formally empty shell has one too.", "Energies are from the Fermi level, and states are counted down to −12 eV. A shell may have gaps between its marks, so its centre is a mean and needn't be a level. Weight in a distant band can pull a mark far out, and the centre too.", "Densities of states are of both spins, and are converged to about 5%, except beside narrow peaks and in dips. Those at the Fermi level are averaged over about 0.1 eV, so beside a steep edge they take in its tail.", "The rest of the states lies in shells that aren't named, such as most elements' outer s, or in no orbital, as between the atoms. Most metals' empty p shells aren't projected on, so their neighbours' counts and shares take in part of that weight.", "The remaining notes are on the crystal's structure and ground state.", "r²SCAN puts the magnetic metals Cr, Fe and Co too low in energy beside many of their compounds, so one that has been made can seem unstable, most of all where that element is among its competing phases.", "r²SCAN can give a metal moments that are too large, or that the real one lacks, and can choose the wrong order."], "values": {"filled_shells": {"Co 3d": {"electrons_per_atom": 7.7, "centre_eV": -2.97, "lower_mark_eV": -5.1, "upper_mark_eV": -0.9}, "Ni 3d": {"electrons_per_atom": 8.8, "centre_eV": -2.14, "lower_mark_eV": -4.2, "upper_mark_eV": -0.8}, "Pd 4d": {"electrons_per_atom": 9.3, "centre_eV": -3.46, "lower_mark_eV": -5.5, "upper_mark_eV": -1.2}}, "states_at_the_fermi_level_per_eV_per_atom": 0.77, "mean_states_per_eV_per_atom_in_ranges_from_the_fermi_level": {"−1.5 to 0 eV": 1.4, "−0.3 to 0 eV": 0.71, "0 to 0.3 eV": 0.91, "0 to 1.5 eV": 0.84}, "shares_at_the_fermi_level_percent": {"Co 3d": 43, "Ni 3d": 31, "Pd 4d": 13, "the rest": 13}, "states_at_the_fermi_level_per_eV_per_atom_of_its_element": {"Co 3d": 0.99, "Ni 3d": 0.71, "Pd 4d": 0.31}}, "structure": {"cell": {"a": 11.09, "b": 2.604, "c": 5.231, "beta": 104}, "sites": [["Co", "4i", 0.0004, 0, 0.2187], ["Ni", "4i", 0.3351, 0, 0.9194], ["Pd", "4i", 0.343, 0, 0.4164]], "relaxed_in": "r²SCAN", "starting_structure": "a calculated one from the Alexandria database"}, "ground_state": {"method": "r²SCAN", "program": "our DFT code", "energy_above_hull_meV_per_atom": 51, "magnetic_order": "ferromagnetic"}, "notes_on_the_results": {"notes": ["Within 1.5 eV of the Fermi level the density of states, per eV and atom and averaged over about 0.1 eV, is highest (2.58) at −1.40 eV. Within 1.5 eV of the Fermi level it is lowest (0.31) at the upper end of that range."]}, "run_times": {"this_property": ["Our DFT code, r²SCAN single point with density of states (6 atoms, 1,372 k-points, 8,788-point k-mesh for the density of states, spin-polarised): 1.9 min on 16 vCPUs (AMD EPYC)."]}}